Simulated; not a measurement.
{"formula": "AgCdF4", "space_group": "I4/mcm", "property": "magnetic ordering temperature, exchange couplings and magnons", "method": {"name": "r²SCAN fit to collinear orders' energies, with a classical Monte Carlo", "program": "The DFT code and UppASD 6.0.2", "known_error": "Our tests had too few crystals with such spins to give its error."}, "notes": ["The couplings are from the energies of collinear orders, with the relaxed crystal held. 14 runs were made, in cells of up to 24 atoms. The k-meshes have 30 to 75 points.", "The magnons are from linear spin-wave theory without anisotropy.", "The Curie–Weiss temperature is much rougher than an ordering temperature, and can have the wrong sign where couplings compete.", "A coupling's neighbours are the number of such pairs that an atom of its first site has, on average.", "With the same couplings, quantum spins S would have mean-field and Curie–Weiss temperatures (S + 1)/S times as large as these classical ones.", "The remaining notes are on the crystal's structure and ground state.", "r²SCAN can choose the wrong magnetic order, or give one to a crystal that really has none."], "caution": "The crystal's structure or ground state is in some doubt; see the notes after the results.", "values": {"neel_temperature_K": 15, "mean_field_temperature_K": 20, "curie_weiss_temperature_K": -13, "model_keeps_the_order": true, "magnon_bandwidth_meV": 12, "fastest_magnon_speed_km_per_s": 7.1, "slowest_magnon_speed_km_per_s": 3.9, "mean_spins_with_what_they_induce_μB": {"Ag": 1.0}, "chief_couplings": [{"pair": "Ag–Ag", "distance_Å": 3.84, "neighbours": 4, "spins": "parallel", "J_meV": 0.23}, {"pair": "Ag–Ag", "distance_Å": 5.43, "neighbours": 2, "spins": "opposed", "J_meV": 0.07}, {"pair": "Ag–Ag", "distance_Å": 5.43, "neighbours": 4, "spins": "parallel", "J_meV": 0.0}, {"pair": "Ag–Ag", "distance_Å": 6.65, "neighbours": 4, "spins": "opposed", "J_meV": -1.01}, {"pair": "Ag–Ag", "distance_Å": 6.65, "neighbours": 4, "spins": "opposed", "J_meV": -0.07}, {"pair": "Ag–Ag", "distance_Å": 7.68, "neighbours": 2, "spins": "parallel", "J_meV": -0.04}, {"pair": "Ag–Ag", "distance_Å": 7.68, "neighbours": 8, "spins": "opposed", "J_meV": -0.02}]}, "structure": {"cell": {"a": 5.433, "c": 10.856}, "sites": [["Ag", "4d", 0, 0.5, 0], ["Cd", "4a", 0, 0, 0.25], ["F", "16l", 0.1983, 0.6983, 0.1335]], "relaxed_in": "r²SCAN", "starting_structure": "a calculated one, made by putting other elements into a structure from the Materials Project or the Crystallography Open Database and relaxing it with the learned potential PET-OMat"}, "ground_state": {"method": "r²SCAN", "program": "dft", "energy_above_hull_meV_per_atom": 0, "magnetic_order": "antiferromagnetic"}, "notes_on_the_results": {"notes": ["They are fitted to E = −Σ J e·e over pairs of unit vectors, so a positive J favours parallel spins. There are 7 couplings, out to 7.7 Å, which take in those of longer bonds. The fit has no separate term for one bond within that reach, at 7.68 Å, so its coupling is either missing or taken in by others. The fit misses the energies by 0.00 meV per spin, where those energies span 5.2 meV per spin. Divalent silver is like divalent copper, for which KCuF₃ came out over four times too warm, and it has hardly been tested here.", "All of one atom's couplings add up to: Ag +5.12 meV. In such a sum each counts as positive where it favours this order. In the model, parallel spins lie 4.3 meV per spin above this order, with the structure held.", "In the model this order is stable against every small turn, so no spiral, canting or other order lies lower.", "The remaining notes are on the crystal's structure and ground state.", "Without a U, the gap in r²SCAN of a compound with moments on an open d shell can be several times too narrow."]}, "run_times": {"this_property": ["r²SCAN single point, 13 runs (spin-polarised): from 13 s (12 atoms, 75 k-points) to 71 s (24 atoms, 36 k-points) on 4 vCPUs (Intel Xeon), summing to 7.4 min.", "r²SCAN single point (24 atoms, 30 k-points, spin-polarised): 11 s on 16 vCPUs (AMD EPYC).", "UppASD, classical Heisenberg Monte Carlo temperature scan with the model's ground state and spin waves (4 spins and 56 couplings per cell, supercells of some thousands of spins): 16 s on 16 vCPUs (Intel Xeon).", "Together these used 37 vCPU-minutes."]}}